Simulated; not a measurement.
{"formula": "NiRu2Rh2", "space_group": "C2/c", "property": "relaxed structure and formation energy", "method": {"name": "r²SCAN", "program": "dft", "known_error": "On magnetic metals in our tests, it missed measured formation enthalpies by 0.08 eV per atom and volumes by 2% on average. Its competing phases and elements may have used any of our builds. Put on one zero, their energies agreed within 0.13 meV per atom in nine of ten, but about one magnetic run in fifty ended in another state."}, "notes": ["A learned potential took the relaxation's first steps, and DFT finished it. No distortion of lower symmetry was looked for, except any that an order of spins or orbitals brings, so the crystal may be unstable against one.", "The hull is built from a list of measured and predicted phases of these elements, in the same method. Most of those were relaxed by a learned potential and then loosely by DFT, which in a few left the potential's cell as it was.", "In our tests the cohesive energies of 22 transition metals missed by 0.4 eV per atom on average, and a compound carries its elements' errors in proportion.", "The states at the Fermi level are averaged over about 0.1 eV.", "The formation energy is relative to ferromagnetic fcc Ni, hcp Ru and fcc Rh.", "Our list of phases has no other structure of this formula, so none was compared.", "r²SCAN can give a metal moments that are too large, or that the real one lacks, and can choose the wrong order."], "values": {"formation_energy_eV_per_atom": 0.065, "energy_above_hull_meV_per_atom": 72, "cohesive_energy_eV_per_atom": 5.56, "band_gap_eV": 0.0, "states_at_fermi_level_per_eV_per_atom": 1.13, "unenhanced_sommerfeld_coefficient_mJ_per_K2_per_mol_of_atoms": 2.66, "density_g_per_cm3": 11.86, "volume_Å3_per_atom": 13.06, "magnetic_order": "ferromagnetic", "kind_of_order_is_decided_in_this_method": true, "net_moment_μB_per_formula_unit": 0.98, "dimensions_of_bonding": 3, "is_polar": false, "nearest_neighbours_Å": {"Ni–Rh": 2.61, "Ru–Rh": 2.61}, "neighbours": {"Ni": "6 Rh (2 at 2.61, 2 at 2.62 and 2 at 2.68 Å) and 6 Ru (2 at 2.63, 2 at 2.64 and 2 at 2.67 Å) [anticuboctahedron]", "Ru": "6 Rh at 2.61 to 2.71 Å, 3 Ni (1 at 2.63, 1 at 2.64 and 1 at 2.67 Å) and 3 Ru (2 at 2.63 and 1 at 2.65 Å) [anticuboctahedron]", "Rh": "6 Ru at 2.61 to 2.71 Å, 3 Ni (1 at 2.61, 1 at 2.62 and 1 at 2.68 Å) and 3 Rh (1 at 2.62 and 2 at 2.70 Å) [anticuboctahedron]"}, "shortest_distances_of_other_pairs_Å": {"Ni–Ni": 3.73}, "lowest_mixture_of_other_formulas": [{"formula": "RuRh", "space_group": "P-3m1", "share_of_atoms": 0.6, "formation_energy_eV_per_atom": -0.008, "structure_is_from": "Alexandria"}, {"formula": "Ni4Rh", "space_group": "I4/m", "share_of_atoms": 0.25, "formation_energy_eV_per_atom": -0.002, "structure_is_from": "Alexandria"}, {"formula": "Ru2Rh", "space_group": "Cmcm", "share_of_atoms": 0.15, "formation_energy_eV_per_atom": -0.008, "structure_is_from": "Alexandria"}], "energy_above_that_mixture_meV_per_atom": 72}, "structure": {"cell": {"a": 8.976, "b": 4.606, "c": 6.776, "beta": 111.13}, "sites": [["Ni", "4e", 0, 0.1698, 0.25], ["Ru", "8f", 0.1005, 0.3335, 0.9475], ["Rh", "8f", 0.1952, 0.1634, 0.6448]], "relaxed_in": "r²SCAN", "before_relaxation": {"source": "a calculated one from the Alexandria database", "space_group": "C2/c", "cell": {"a": 9.074, "b": 4.655, "c": 6.858, "beta": 110.99}, "sites": [["Ni", "4e", 0, 0.1705, 0.25], ["Ru", "8f", 0.1002, 0.332, 0.9477], ["Rh", "8f", 0.1959, 0.1647, 0.6455]]}}, "run_times": {"relaxation_and_ground_state": ["The learned potential PET-OMat, first guess at the structure, which DFT may not use (10 atoms): 8 s on 4 vCPUs (Intel Xeon).", "r²SCAN single point, 2 runs (10 atoms): 17 s (240 k-points, light settings) and 32 s (72 k-points, spin-polarised) on 4 vCPUs (Intel Xeon).", "r²SCAN single point, 13 runs (spin-polarised): from 10 s (10 atoms, 240 k-points, light settings) to 57 s (20 atoms, 360 k-points) on 16 vCPUs, summing to 7.0 min.", "r²SCAN relaxation, 3 runs (spin-polarised): from 28 s (10 atoms, 726 k-points, 4 steps) to 1.8 min (20 atoms, 360 k-points, 5 steps) on 16 vCPUs, summing to 3.0 min.", "r²SCAN single point with band energies (10 atoms, 720 k-points, bands at 497 k-points, spin-polarised): 64 s on 16 vCPUs (Intel Xeon).", "Together these used 3.0 vCPU-hours."]}}